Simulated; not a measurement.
{"material": "amorphous Sc₀.₈Ti₀.₂O₁.₆ on GaN", "family": "amorphous insulators on GaN and silicon carbide", "design": {"channel": "GaN", "host": "Sc", "guest": "Ti", "share": 0.2, "nitrogen": 0}, "what": "one periodic stack of amorphous Sc₀.₈Ti₀.₂O₁.₆ and GaN(0001), with two interfaces", "formula": "Ga120Sc36Ti9H18N120O81", "method": "Quenched from the melt with the learned potential PET-MAD, and partly relaxed in r²SCAN with the channel's inner planes held. The barriers use this stack's line-up, HSE06 edges for the channel, and dielectric-dependent PBE0 edges for the vibrating glass. The channel is two mirrored halves, whose backs are capped with hydrogen and face each other across a gap.", "check_against_measurements": {"summary": "Barriers for holes were compared with 18 photoemission values from three groups, mostly of simple oxides on GaN. A change of insulator within one group's values was 0.63 eV off, against 1.03 eV for predicting no change, but among the metal oxides alone it was hardly better than predicting no change. Barriers for electrons failed the same check (1.6 eV off, no better than no change), and oxynitrides, the interface's own dipole and the other properties are unchecked.", "properties": {"barrier for holes": {"bar": "missed, with an error in a change of 0.63 eV, where 0.5 was allowed and predicting no change gives 1.03", "least_change_taken_as_resolved": "0.65 eV"}}, "failed": {"barrier for electrons": "an error in a change of 1.63 eV, against a bar of 0.50 and 1.60 for predicting no change"}}, "known_limit": "Against 12 measured cases on GaN and SiC, ten of this method's conduction edges were within about 0.8 eV, as often high as low. MgO's was about 3 eV too low, and that of an oxide of Al and Ti 1.5 eV too high. So a change in the barrier for electrons between insulators was no better than predicting none.", "caveats": ["By our own rule, a cell is partly crystallised if its cations' strongest Bragg peak is over half a perfect crystal's. Glassy ones have 0.15 to 0.4 of it, and some lie between.", "The hybrid's gaps of these glasses can miss those of real films by about 2 eV either way. Silica's is 9.9 eV against a measured 8.9 (Afanas'ev and Stesmans, 2000), and MgO's barriers on GaN are 2.3 eV for holes and 0.1 for electrons, against a measured 1.2 and 2.8 (Supardan and colleagues, 2019)."], "quench_ps": 13.8, "partly_crystallised": false, "strongest_bragg_peak_of_the_cations": 0.344, "barriers_ev": {"electrons": 1.442, "holes": 0.941}, "r2scan_gap_at_one_k_point_ev": 2.184, "largest_force_left_ev_angstrom": 0.068, "structure_from_learned_potential": {"lattice_angstrom": [[9.567, 5.524, 0.0], [-9.567, 5.524, 0.0], [0.0, 0.0, 46.595]], "sites_fractional": [["Ga", 0.9949, 0.4987, 0.6023], ["Ga", 0.1633, 0.8354, 0.6024], ["Ga", 0.9975, 0.9998, 0.6025], ["Ga", 0.1645, 0.3329, 0.6027], ["Ga", 0.3264, 0.6646, 0.603], ["Ga", 0.3288, 0.1648, 0.6034], ["Ga", 0.4973, 0.5011, 0.6024], ["Ga", 0.664, 0.8335, 0.6011], ["Ga", 0.4965, 0.0031, 0.6022], ["Ga", 0.6638, 0.3348, 0.6025], ["Ga", 0.8288, 0.6669, 0.6019], ["Ga", 0.8314, 0.1704, 0.6022], ["N", 0.1607, 0.6667, 0.5889], ["N", 0.3298, 0.0005, 0.5885], ["N", 0.1642, 0.1653, 0.5887], ["N", 0.3306, 0.4997, 0.5888], ["N", 0.4965, 0.835, 0.5887], ["N", 0.4956, 0.3315, 0.5891], ["N", 0.6629, 0.6662, 0.588], ["N", 0.8318, 0.0033, 0.5889], ["N", 0.6645, 0.1686, 0.5887], ["N", 0.8287, 0.5, 0.5883], ["N", 0.995, 0.8333, 0.5882], ["N", 0.9995, 0.335, 0.5885], ["Ga", 0.166, 0.6668, 0.5469], ["Ga", 0.3329, 0.0002, 0.5467], ["Ga", 0.1667, 0.1665, 0.5468], ["Ga", 0.3331, 0.5001, 0.5468], ["Ga", 0.4992, 0.8334, 0.5468], ["Ga", 0.4992, 0.3327, 0.5469], ["Ga", 0.6662, 0.6663, 0.5463], ["Ga", 0.8335, 0.0007, 0.5467], ["Ga", 0.6664, 0.1669, 0.5466], ["Ga", 0.8328, 0.4999, 0.5465], ["Ga", 0.9994, 0.8333, 0.5465], ["Ga", 0.0003, 0.3337, 0.5466], ["N", 0.0, 0.5, 0.5327], ["N", 0.1667, 0.8333, 0.5327], ["N", 0.0, 0.0, 0.5327], ["N", 0.1667, 0.3333, 0.5327], ["N", 0.3333, 0.6667, 0.5327], ["N", 0.3333, 0.1667, 0.5327], ["N", 0.5, 0.5, 0.5327], ["N", 0.6667, 0.8333, 0.5327], ["N", 0.5, 0.0, 0.5327], ["N", 0.6667, 0.3333, 0.5327], ["N", 0.8333, 0.6667, 0.5327], ["N", 0.8333, 0.1667, 0.5327], ["Ga", 0.0, 0.5, 0.4907], ["Ga", 0.1667, 0.8333, 0.4907], ["Ga", 0.0, 0.0, 0.4907], ["Ga", 0.1667, 0.3333, 0.4907], ["Ga", 0.3333, 0.6667, 0.4907], ["Ga", 0.3333, 0.1667, 0.4907], ["Ga", 0.5, 0.5, 0.4907], ["Ga", 0.6667, 0.8333, 0.4907], ["Ga", 0.5, 0.0, 0.4907], ["Ga", 0.6667, 0.3333, 0.4907], ["Ga", 0.8333, 0.6667, 0.4907], ["Ga", 0.8333, 0.1667, 0.4907], ["N", 0.1667, 0.6667, 0.4769], ["N", 0.3333, 1.0, 0.4769], ["N", 0.1667, 0.1667, 0.4769], ["N", 0.3333, 0.5, 0.4769], ["N", 0.5, 0.8333, 0.4769], ["N", 0.5, 0.3333, 0.4769], ["N", 0.6667, 0.6667, 0.4769], ["N", 0.8333, 1.0, 0.4769], ["N", 0.6667, 0.1667, 0.4769], ["N", 0.8333, 0.5, 0.4769], ["N", 0.0, 0.8333, 0.4769], ["N", 1.0, 0.3333, 0.4769], ["Ga", 0.1667, 0.6667, 0.4349], ["Ga", 0.3333, 1.0, 0.4349], ["Ga", 0.1667, 0.1667, 0.4349], ["Ga", 0.3333, 0.5, 0.4349], ["Ga", 0.5, 0.8333, 0.4349], ["Ga", 0.5, 0.3333, 0.4349], ["Ga", 0.6667, 0.6667, 0.4349], ["Ga", 0.8333, 1.0, 0.4349], ["Ga", 0.6667, 0.1667, 0.4349], ["Ga", 0.8333, 0.5, 0.4349], ["Ga", 0.0, 0.8333, 0.4349], ["Ga", 1.0, 0.3333, 0.4349], ["N", 0.0, 0.5, 0.4212], ["N", 0.1667, 0.8333, 0.4212], ["N", 0.0, 0.0, 0.4212], ["N", 0.1667, 0.3333, 0.4212], ["N", 0.3333, 0.6667, 0.4212], ["N", 0.3333, 0.1667, 0.4212], ["N", 0.5, 0.5, 0.4212], ["N", 0.6667, 0.8333, 0.4212], ["N", 0.5, 0.0, 0.4212], ["N", 0.6667, 0.3333, 0.4212], ["N", 0.8333, 0.6667, 0.4212], ["N", 0.8333, 0.1667, 0.4212], ["Ga", 0.0, 0.5, 0.3792], ["Ga", 0.1667, 0.8333, 0.3792], ["Ga", 0.0, 0.0, 0.3792], ["Ga", 0.1667, 0.3333, 0.3792], ["Ga", 0.3333, 0.6667, 0.3792], ["Ga", 0.3333, 0.1667, 0.3792], ["Ga", 0.5, 0.5, 0.3792], ["Ga", 0.6667, 0.8333, 0.3792], ["Ga", 0.5, 0.0, 0.3792], ["Ga", 0.6667, 0.3333, 0.3792], ["Ga", 0.8333, 0.6667, 0.3792], ["Ga", 0.8333, 0.1667, 0.3792], ["N", 0.1667, 0.6667, 0.3655], ["N", 0.3333, 1.0, 0.3655], ["N", 0.1667, 0.1667, 0.3655], ["N", 0.3333, 0.5, 0.3655], ["N", 0.5, 0.8333, 0.3655], ["N", 0.5, 0.3333, 0.3655], ["N", 0.6667, 0.6667, 0.3655], ["N", 0.8333, 1.0, 0.3655], ["N", 0.6667, 0.1667, 0.3655], ["N", 0.8333, 0.5, 0.3655], ["N", 0.0, 0.8333, 0.3655], ["N", 1.0, 0.3333, 0.3655], ["H", 0.3333, 1.0, 0.3436], ["H", 0.1667, 0.1667, 0.3436], ["H", 0.3333, 0.5, 0.3436], ["H", 0.5, 0.8333, 0.3436], ["H", 0.6667, 0.6667, 0.3436], ["H", 0.6667, 0.1667, 0.3436], ["H", 0.8333, 0.5, 0.3436], ["H", 0.0, 0.8333, 0.3436], ["H", 1.0, 0.3333, 0.3436], ["Ga", 0.0042, 0.5026, 0.9989], ["Ga", 0.1764, 0.837, 0.999], ["Ga", 0.0009, 0.9999, 0.0078], ["Ga", 0.1718, 0.3382, 0.999], ["Ga", 0.3407, 0.6714, 0.0003], ["Ga", 0.333, 0.1609, 0.0009], ["Ga", 0.5055, 0.5007, 0.0013], ["Ga", 0.6705, 0.8349, 0.9992], ["Ga", 0.5096, 0.0027, 0.9987], ["Ga", 0.6749, 0.3347, 0.0005], ["Ga", 0.8385, 0.6665, 0.9992], ["Ga", 0.8412, 0.175, 0.9986], ["N", 0.1712, 0.669, 0.0132], ["N", 0.3406, 0.9999, 0.0139], ["N", 0.169, 0.1688, 0.0136], ["N", 0.3383, 0.5019, 0.0137], ["N", 0.507, 0.8359, 0.0142], ["N", 0.5018, 0.3304, 0.0132], ["N", 0.6724, 0.6688, 0.0136], ["N", 0.836, 0.0044, 0.0138], ["N", 0.6731, 0.1683, 0.0139], ["N", 0.8379, 0.5023, 0.0142], ["N", 0.0067, 0.8348, 0.0136], ["N", 0.0072, 0.3379, 0.0135], ["Ga", 0.167, 0.6663, 0.0553], ["Ga", 0.3347, 0.9995, 0.0556], ["Ga", 0.1687, 0.1692, 0.0565], ["Ga", 0.334, 0.5007, 0.0556], ["Ga", 0.5008, 0.8337, 0.0556], ["Ga", 0.5008, 0.3331, 0.0556], ["Ga", 0.6677, 0.6673, 0.0555], ["Ga", 0.8314, 0.0007, 0.0563], ["Ga", 0.6672, 0.1664, 0.0555], ["Ga", 0.8341, 0.5002, 0.0557], ["Ga", 0.0009, 0.8313, 0.0563], ["Ga", 0.0007, 0.3342, 0.0553], ["N", 0.0, 0.5, 0.0695], ["N", 0.1667, 0.8333, 0.0695], ["N", 0.0, 0.0, 0.0695], ["N", 0.1667, 0.3333, 0.0695], ["N", 0.3333, 0.6667, 0.0695], ["N", 0.3333, 0.1667, 0.0695], ["N", 0.5, 0.5, 0.0695], ["N", 0.6667, 0.8333, 0.0695], ["N", 0.5, 0.0, 0.0695], ["N", 0.6667, 0.3333, 0.0695], ["N", 0.8333, 0.6667, 0.0695], ["N", 0.8333, 0.1667, 0.0695], ["Ga", 0.0, 0.5, 0.1115], ["Ga", 0.1667, 0.8333, 0.1115], ["Ga", 0.0, 0.0, 0.1115], ["Ga", 0.1667, 0.3333, 0.1115], ["Ga", 0.3333, 0.6667, 0.1115], ["Ga", 0.3333, 0.1667, 0.1115], ["Ga", 0.5, 0.5, 0.1115], ["Ga", 0.6667, 0.8333, 0.1115], ["Ga", 0.5, 0.0, 0.1115], ["Ga", 0.6667, 0.3333, 0.1115], ["Ga", 0.8333, 0.6667, 0.1115], ["Ga", 0.8333, 0.1667, 0.1115], ["N", 0.1667, 0.6667, 0.1252], ["N", 0.3333, 1.0, 0.1252], ["N", 0.1667, 0.1667, 0.1252], ["N", 0.3333, 0.5, 0.1252], ["N", 0.5, 0.8333, 0.1252], ["N", 0.5, 0.3333, 0.1252], ["N", 0.6667, 0.6667, 0.1252], ["N", 0.8333, 1.0, 0.1252], ["N", 0.6667, 0.1667, 0.1252], ["N", 0.8333, 0.5, 0.1252], ["N", 0.0, 0.8333, 0.1252], ["N", 1.0, 0.3333, 0.1252], ["Ga", 0.1667, 0.6667, 0.1672], ["Ga", 0.3333, 1.0, 0.1672], ["Ga", 0.1667, 0.1667, 0.1672], ["Ga", 0.3333, 0.5, 0.1672], ["Ga", 0.5, 0.8333, 0.1672], ["Ga", 0.5, 0.3333, 0.1672], ["Ga", 0.6667, 0.6667, 0.1672], ["Ga", 0.8333, 1.0, 0.1672], ["Ga", 0.6667, 0.1667, 0.1672], ["Ga", 0.8333, 0.5, 0.1672], ["Ga", 0.0, 0.8333, 0.1672], ["Ga", 1.0, 0.3333, 0.1672], ["N", 0.0, 0.5, 0.181], ["N", 0.1667, 0.8333, 0.181], ["N", 0.0, 0.0, 0.181], ["N", 0.1667, 0.3333, 0.181], ["N", 0.3333, 0.6667, 0.181], ["N", 0.3333, 0.1667, 0.181], ["N", 0.5, 0.5, 0.181], ["N", 0.6667, 0.8333, 0.181], ["N", 0.5, 0.0, 0.181], ["N", 0.6667, 0.3333, 0.181], ["N", 0.8333, 0.6667, 0.181], ["N", 0.8333, 0.1667, 0.181], ["Ga", 0.0, 0.5, 0.223], ["Ga", 0.1667, 0.8333, 0.223], ["Ga", 0.0, 0.0, 0.223], ["Ga", 0.1667, 0.3333, 0.223], ["Ga", 0.3333, 0.6667, 0.223], ["Ga", 0.3333, 0.1667, 0.223], ["Ga", 0.5, 0.5, 0.223], ["Ga", 0.6667, 0.8333, 0.223], ["Ga", 0.5, 0.0, 0.223], ["Ga", 0.6667, 0.3333, 0.223], ["Ga", 0.8333, 0.6667, 0.223], ["Ga", 0.8333, 0.1667, 0.223], ["N", 0.1667, 0.6667, 0.2367], ["N", 0.3333, 1.0, 0.2367], ["N", 0.1667, 0.1667, 0.2367], ["N", 0.3333, 0.5, 0.2367], ["N", 0.5, 0.8333, 0.2367], ["N", 0.5, 0.3333, 0.2367], ["N", 0.6667, 0.6667, 0.2367], ["N", 0.8333, 1.0, 0.2367], ["N", 0.6667, 0.1667, 0.2367], ["N", 0.8333, 0.5, 0.2367], ["N", 0.0, 0.8333, 0.2367], ["N", 1.0, 0.3333, 0.2367], ["H", 0.3333, 1.0, 0.2586], ["H", 0.1667, 0.1667, 0.2586], ["H", 0.3333, 0.5, 0.2586], ["H", 0.5, 0.8333, 0.2586], ["H", 0.6667, 0.6667, 0.2586], ["H", 0.6667, 0.1667, 0.2586], ["H", 0.8333, 0.5, 0.2586], ["H", 0.0, 0.8333, 0.2586], ["H", 1.0, 0.3333, 0.2586], ["O", 0.7225, 0.1796, 0.9091], ["Sc", 0.4026, 0.1146, 0.8737], ["Ti", 0.8243, 0.3303, 0.6654], ["O", 0.9805, 0.3425, 0.6887], ["Sc", 0.9512, 0.4243, 0.8273], ["O", 0.5911, 0.9715, 0.804], ["O", 0.0418, 0.3186, 0.8447], ["O", 0.9064, 0.0406, 0.8507], ["O", 0.9861, 0.7835, 0.7475], ["O", 0.8147, 0.5058, 0.6869], ["O", 0.7711, 0.2599, 0.8486], ["O", 0.8653, 0.9799, 0.7938], ["O", 0.511, 0.493, 0.961], ["Sc", 0.8495, 0.5941, 0.869], ["Sc", 0.6063, 0.4374, 0.825], ["Ti", 0.4444, 0.7773, 0.8291], ["Sc", 0.9943, 0.1686, 0.6672], ["O", 0.1284, 0.1598, 0.8037], ["Sc", 0.1682, 0.5449, 0.8832], ["Ti", 0.6467, 0.4952, 0.6669], ["O", 0.0524, 0.6043, 0.8556], ["Sc", 0.8633, 0.1973, 0.8794], ["O", 0.1546, 0.1162, 0.9115], ["O", 0.7004, 0.8474, 0.9603], ["O", 0.1561, 0.1516, 0.6863], ["O", 0.8413, 0.1692, 0.7438], ["O", 0.3697, 0.6798, 0.8629], ["Sc", 0.3717, 0.8401, 0.9336], ["O", 0.3991, 0.641, 0.8037], ["O", 0.0403, 0.8531, 0.9161], ["Sc", 0.5602, 0.708, 0.7217], ["Sc", 0.4982, 0.308, 0.9456], ["Sc", 0.0535, 0.9634, 0.7758], ["O", 0.4961, 0.0105, 0.6423], ["O", 0.6621, 0.8316, 0.6407], ["O", 0.1929, 0.35, 0.9595], ["O", 0.3197, 0.1463, 0.961], ["O", 0.5106, 0.0277, 0.857], ["O", 0.1279, 0.6596, 0.6965], ["Sc", 0.8917, 0.6217, 0.7867], ["Sc", 0.4118, 0.9779, 0.778], ["Sc", 0.9963, 0.6681, 0.663], ["O", 0.852, 0.1911, 0.9596], ["O", 0.5217, 0.5921, 0.9114], ["O", 0.4088, 0.6224, 0.7499], ["Sc", 0.8085, 0.8298, 0.8264], ["Ti", 0.7291, 0.0279, 0.7697], ["Sc", 0.5215, 0.5747, 0.7791], ["O", 0.2609, 0.4208, 0.902], ["O", 0.6836, 0.6567, 0.6903], ["O", 0.5256, 0.9904, 0.96], ["O", 0.0064, 0.8192, 0.805], ["Ti", 0.6215, 0.1218, 0.8283], ["O", 0.9015, 0.0829, 0.9092], ["O", 0.2952, 0.9972, 0.6926], ["O", 0.8153, 0.5016, 0.8245], ["Sc", 0.9224, 0.3695, 0.7596], ["Ti", 0.1432, 0.4964, 0.7022], ["O", 0.1948, 0.6736, 0.914], ["O", 0.767, 0.8052, 0.9019], ["Sc", 0.4908, 0.8333, 0.6566], ["O", 0.0097, 0.8362, 0.6887], ["O", 0.627, 0.811, 0.8423], ["O", 0.6405, 0.5385, 0.8629], ["O", 0.9897, 0.9975, 0.643], ["Sc", 0.5764, 0.7576, 0.8842], ["O", 0.328, 0.6755, 0.6416], ["Sc", 0.8151, 0.8396, 0.6659], ["Sc", 0.324, 0.1871, 0.811], ["Sc", 0.0874, 0.2549, 0.9231], ["Sc", 0.1375, 0.8174, 0.836], ["O", 0.7043, 0.6424, 0.8038], ["O", 0.5038, 0.4853, 0.6422], ["O", 0.4509, 0.3887, 0.7958], ["O", 0.8323, 0.0065, 0.688], ["O", 0.6932, 0.8895, 0.7449], ["O", 0.8198, 0.6651, 0.6421], ["Sc", 0.4895, 0.1551, 0.6693], ["Sc", 0.7029, 0.0216, 0.935], ["O", 0.5225, 0.1837, 0.8085], ["Ti", 0.2038, 0.0003, 0.931], ["O", 0.3353, 0.9918, 0.9104], ["O", 0.8457, 0.2047, 0.642], ["O", 0.6727, 0.3307, 0.9607], ["O", 0.9348, 0.7957, 0.8581], ["Sc", 0.9601, 0.9493, 0.8899], ["O", 0.6642, 0.335, 0.6435], ["O", 0.5379, 0.8692, 0.911], ["O", 0.8537, 0.6808, 0.9602], ["O", 0.0372, 0.5398, 0.7909], ["O", 0.3584, 0.6795, 0.9609], ["O", 0.9868, 0.5063, 0.9601], ["O", 0.1156, 0.4781, 0.7413], ["O", 0.2792, 0.809, 0.7521], ["Sc", 0.3577, 0.524, 0.9399], ["O", 0.2905, 0.4797, 0.6934], ["O", 0.6775, 0.1916, 0.6882], ["O", 0.8788, 0.2392, 0.7977], ["O", 0.3076, 0.8209, 0.813], ["O", 0.5062, 0.3466, 0.6859], ["O", 0.1404, 0.846, 0.6415], ["O", 0.3237, 0.1537, 0.6442], ["Sc", 0.2548, 0.6366, 0.771], ["O", 0.4223, 0.2899, 0.8495], ["Sc", 0.8365, 0.3515, 0.9332], ["Sc", 0.6941, 0.0382, 0.7113], ["Sc", 0.0188, 0.6716, 0.935], ["Ti", 0.9802, 0.1625, 0.8195], ["O", 0.8282, 0.4863, 0.7532], ["Sc", 0.7061, 0.6968, 0.938], ["Ti", 0.1601, 0.9994, 0.6687], ["O", 0.998, 0.3631, 0.9038], ["O", 0.8613, 0.5317, 0.9088], ["O", 0.1901, 0.8491, 0.9592], ["O", 0.163, 0.3123, 0.6418], ["O", 0.5329, 0.8484, 0.6978], ["O", 0.9633, 0.4928, 0.6418], ["Sc", 0.4465, 0.422, 0.8825], ["Sc", 0.1668, 0.8284, 0.7202], ["O", 0.6505, 0.6116, 0.7451], ["Sc", 0.808, 0.6183, 0.7244], ["Sc", 0.3214, 0.3424, 0.6683], ["O", 0.4743, 0.2879, 0.9046], ["O", 0.5786, 0.0434, 0.7526], ["O", 0.2613, 0.04, 0.7775], ["O", 0.2443, 0.0149, 0.846]]}, "structure_after_r2scan": {"lattice_angstrom": [[9.567, 5.524, 0.0], [-9.567, 5.524, 0.0], [0.0, 0.0, 46.595]], "sites_fractional": [["Ga", 0.996, 0.4993, 0.6021], ["Ga", 0.1644, 0.8359, 0.6021], ["Ga", 0.9985, 0.0004, 0.6022], ["Ga", 0.166, 0.3338, 0.6022], ["Ga", 0.3277, 0.665, 0.6028], ["Ga", 0.3303, 0.1654, 0.6031], ["Ga", 0.4986, 0.5015, 0.6022], ["Ga", 0.6656, 0.8342, 0.6011], ["Ga", 0.4977, 0.0035, 0.6022], ["Ga", 0.6647, 0.3351, 0.6023], ["Ga", 0.8299, 0.6674, 0.6018], ["Ga", 0.8327, 0.1712, 0.6019], ["N", 0.1619, 0.6673, 0.5888], ["N", 0.3312, 0.001, 0.5884], ["N", 0.1656, 0.1657, 0.5885], ["N", 0.3323, 0.5006, 0.5886], ["N", 0.4979, 0.8356, 0.5887], ["N", 0.497, 0.3322, 0.589], ["N", 0.6641, 0.6669, 0.588], ["N", 0.833, 0.0041, 0.5888], ["N", 0.6655, 0.1693, 0.5886], ["N", 0.8296, 0.5005, 0.5882], ["N", 0.9961, 0.8338, 0.5881], ["N", 0.0006, 0.3359, 0.5883], ["Ga", 0.1661, 0.6668, 0.5469], ["Ga", 0.333, 0.0003, 0.5466], ["Ga", 0.1668, 0.1665, 0.5467], ["Ga", 0.3333, 0.5002, 0.5468], ["Ga", 0.4994, 0.8336, 0.5468], ["Ga", 0.4994, 0.3329, 0.5469], ["Ga", 0.6664, 0.6664, 0.5463], ["Ga", 0.8337, 0.0008, 0.5467], ["Ga", 0.6665, 0.167, 0.5466], ["Ga", 0.8328, 0.5001, 0.5465], ["Ga", 0.9994, 0.8334, 0.5465], ["Ga", 0.0005, 0.334, 0.5465], ["N", 0.0, 0.5, 0.5327], ["N", 0.1667, 0.8333, 0.5327], ["N", 0.0, 0.0, 0.5327], ["N", 0.1667, 0.3333, 0.5327], ["N", 0.3333, 0.6667, 0.5327], ["N", 0.3333, 0.1667, 0.5327], ["N", 0.5, 0.5, 0.5327], ["N", 0.6667, 0.8333, 0.5327], ["N", 0.5, 0.0, 0.5327], ["N", 0.6667, 0.3333, 0.5327], ["N", 0.8333, 0.6667, 0.5327], ["N", 0.8333, 0.1667, 0.5327], ["Ga", 0.0, 0.5, 0.4907], ["Ga", 0.1667, 0.8333, 0.4907], ["Ga", 0.0, 0.0, 0.4907], ["Ga", 0.1667, 0.3333, 0.4907], ["Ga", 0.3333, 0.6667, 0.4907], ["Ga", 0.3333, 0.1667, 0.4907], ["Ga", 0.5, 0.5, 0.4907], ["Ga", 0.6667, 0.8333, 0.4907], ["Ga", 0.5, 0.0, 0.4907], ["Ga", 0.6667, 0.3333, 0.4907], ["Ga", 0.8333, 0.6667, 0.4907], ["Ga", 0.8333, 0.1667, 0.4907], ["N", 0.1667, 0.6667, 0.4769], ["N", 0.3333, 1.0, 0.4769], ["N", 0.1667, 0.1667, 0.4769], ["N", 0.3333, 0.5, 0.4769], ["N", 0.5, 0.8333, 0.4769], ["N", 0.5, 0.3333, 0.4769], ["N", 0.6667, 0.6667, 0.4769], ["N", 0.8333, 1.0, 0.4769], ["N", 0.6667, 0.1667, 0.4769], ["N", 0.8333, 0.5, 0.4769], ["N", 0.0, 0.8333, 0.4769], ["N", 1.0, 0.3333, 0.4769], ["Ga", 0.1667, 0.6667, 0.4349], ["Ga", 0.3333, 1.0, 0.4349], ["Ga", 0.1667, 0.1667, 0.4349], ["Ga", 0.3333, 0.5, 0.4349], ["Ga", 0.5, 0.8333, 0.4349], ["Ga", 0.5, 0.3333, 0.4349], ["Ga", 0.6667, 0.6667, 0.4349], ["Ga", 0.8333, 1.0, 0.4349], ["Ga", 0.6667, 0.1667, 0.4349], ["Ga", 0.8333, 0.5, 0.4349], ["Ga", 0.0, 0.8333, 0.4349], ["Ga", 1.0, 0.3333, 0.4349], ["N", 0.0, 0.5, 0.4212], ["N", 0.1667, 0.8333, 0.4212], ["N", 0.0, 0.0, 0.4212], ["N", 0.1667, 0.3333, 0.4212], ["N", 0.3333, 0.6667, 0.4212], ["N", 0.3333, 0.1667, 0.4212], ["N", 0.5, 0.5, 0.4212], ["N", 0.6667, 0.8333, 0.4212], ["N", 0.5, 0.0, 0.4212], ["N", 0.6667, 0.3333, 0.4212], ["N", 0.8333, 0.6667, 0.4212], ["N", 0.8333, 0.1667, 0.4212], ["Ga", 0.0, 0.5, 0.3792], ["Ga", 0.1667, 0.8333, 0.3792], ["Ga", 0.0, 0.0, 0.3792], ["Ga", 0.1667, 0.3333, 0.3792], ["Ga", 0.3333, 0.6667, 0.3792], ["Ga", 0.3333, 0.1667, 0.3792], ["Ga", 0.5, 0.5, 0.3792], ["Ga", 0.6667, 0.8333, 0.3792], ["Ga", 0.5, 0.0, 0.3792], ["Ga", 0.6667, 0.3333, 0.3792], ["Ga", 0.8333, 0.6667, 0.3792], ["Ga", 0.8333, 0.1667, 0.3792], ["N", 0.1667, 0.6667, 0.3655], ["N", 0.3333, 1.0, 0.3655], ["N", 0.1667, 0.1667, 0.3655], ["N", 0.3333, 0.5, 0.3655], ["N", 0.5, 0.8333, 0.3655], ["N", 0.5, 0.3333, 0.3655], ["N", 0.6667, 0.6667, 0.3655], ["N", 0.8333, 1.0, 0.3655], ["N", 0.6667, 0.1667, 0.3655], ["N", 0.8333, 0.5, 0.3655], ["N", 0.0, 0.8333, 0.3655], ["N", 1.0, 0.3333, 0.3655], ["H", 0.3333, 1.0, 0.3436], ["H", 0.1667, 0.1667, 0.3436], ["H", 0.3333, 0.5, 0.3436], ["H", 0.5, 0.8333, 0.3436], ["H", 0.6667, 0.6667, 0.3436], ["H", 0.6667, 0.1667, 0.3436], ["H", 0.8333, 0.5, 0.3436], ["H", 0.0, 0.8333, 0.3436], ["H", 1.0, 0.3333, 0.3436], ["Ga", 0.001, 0.4998, 0.9988], ["Ga", 0.1731, 0.8336, 0.9993], ["Ga", 0.9987, 0.9979, 0.0075], ["Ga", 0.1685, 0.335, 0.9989], ["Ga", 0.3376, 0.6688, 0.0], ["Ga", 0.3297, 0.1581, 0.001], ["Ga", 0.5026, 0.498, 0.001], ["Ga", 0.6679, 0.8321, 0.999], ["Ga", 0.5065, 0.9998, 0.9986], ["Ga", 0.6723, 0.332, 0.0001], ["Ga", 0.8346, 0.6633, 0.9991], ["Ga", 0.8382, 0.1721, 0.9985], ["N", 0.1686, 0.6662, 0.0133], ["N", 0.3379, 0.9975, 0.0139], ["N", 0.1668, 0.1668, 0.0138], ["N", 0.3356, 0.4993, 0.0136], ["N", 0.5043, 0.8332, 0.014], ["N", 0.4995, 0.328, 0.0132], ["N", 0.6694, 0.6662, 0.0135], ["N", 0.8335, 0.0016, 0.0137], ["N", 0.6705, 0.1659, 0.0138], ["N", 0.8348, 0.4996, 0.0142], ["N", 0.0036, 0.8323, 0.0135], ["N", 0.0044, 0.3353, 0.0134], ["Ga", 0.1667, 0.666, 0.0552], ["Ga", 0.3346, 0.9991, 0.0555], ["Ga", 0.1684, 0.169, 0.0564], ["Ga", 0.3336, 0.5004, 0.0554], ["Ga", 0.5004, 0.8335, 0.0554], ["Ga", 0.5007, 0.3328, 0.0554], ["Ga", 0.6672, 0.667, 0.0554], ["Ga", 0.8309, 0.0005, 0.0561], ["Ga", 0.6667, 0.1663, 0.0553], ["Ga", 0.8336, 0.4997, 0.0555], ["Ga", 0.0005, 0.8309, 0.0562], ["Ga", 0.0004, 0.3339, 0.0551], ["N", 0.0, 0.5, 0.0695], ["N", 0.1667, 0.8333, 0.0695], ["N", 0.0, 0.0, 0.0695], ["N", 0.1667, 0.3333, 0.0695], ["N", 0.3333, 0.6667, 0.0695], ["N", 0.3333, 0.1667, 0.0695], ["N", 0.5, 0.5, 0.0695], ["N", 0.6667, 0.8333, 0.0695], ["N", 0.5, 0.0, 0.0695], ["N", 0.6667, 0.3333, 0.0695], ["N", 0.8333, 0.6667, 0.0695], ["N", 0.8333, 0.1667, 0.0695], ["Ga", 0.0, 0.5, 0.1115], ["Ga", 0.1667, 0.8333, 0.1115], ["Ga", 0.0, 0.0, 0.1115], ["Ga", 0.1667, 0.3333, 0.1115], ["Ga", 0.3333, 0.6667, 0.1115], ["Ga", 0.3333, 0.1667, 0.1115], ["Ga", 0.5, 0.5, 0.1115], ["Ga", 0.6667, 0.8333, 0.1115], ["Ga", 0.5, 0.0, 0.1115], ["Ga", 0.6667, 0.3333, 0.1115], ["Ga", 0.8333, 0.6667, 0.1115], ["Ga", 0.8333, 0.1667, 0.1115], ["N", 0.1667, 0.6667, 0.1252], ["N", 0.3333, 1.0, 0.1252], ["N", 0.1667, 0.1667, 0.1252], ["N", 0.3333, 0.5, 0.1252], ["N", 0.5, 0.8333, 0.1252], ["N", 0.5, 0.3333, 0.1252], ["N", 0.6667, 0.6667, 0.1252], ["N", 0.8333, 1.0, 0.1252], ["N", 0.6667, 0.1667, 0.1252], ["N", 0.8333, 0.5, 0.1252], ["N", 0.0, 0.8333, 0.1252], ["N", 1.0, 0.3333, 0.1252], ["Ga", 0.1667, 0.6667, 0.1672], ["Ga", 0.3333, 1.0, 0.1672], ["Ga", 0.1667, 0.1667, 0.1672], ["Ga", 0.3333, 0.5, 0.1672], ["Ga", 0.5, 0.8333, 0.1672], ["Ga", 0.5, 0.3333, 0.1672], ["Ga", 0.6667, 0.6667, 0.1672], ["Ga", 0.8333, 1.0, 0.1672], ["Ga", 0.6667, 0.1667, 0.1672], ["Ga", 0.8333, 0.5, 0.1672], ["Ga", 0.0, 0.8333, 0.1672], ["Ga", 1.0, 0.3333, 0.1672], ["N", 0.0, 0.5, 0.181], ["N", 0.1667, 0.8333, 0.181], ["N", 0.0, 0.0, 0.181], ["N", 0.1667, 0.3333, 0.181], ["N", 0.3333, 0.6667, 0.181], ["N", 0.3333, 0.1667, 0.181], ["N", 0.5, 0.5, 0.181], ["N", 0.6667, 0.8333, 0.181], ["N", 0.5, 0.0, 0.181], ["N", 0.6667, 0.3333, 0.181], ["N", 0.8333, 0.6667, 0.181], ["N", 0.8333, 0.1667, 0.181], ["Ga", 0.0, 0.5, 0.223], ["Ga", 0.1667, 0.8333, 0.223], ["Ga", 0.0, 0.0, 0.223], ["Ga", 0.1667, 0.3333, 0.223], ["Ga", 0.3333, 0.6667, 0.223], ["Ga", 0.3333, 0.1667, 0.223], ["Ga", 0.5, 0.5, 0.223], ["Ga", 0.6667, 0.8333, 0.223], ["Ga", 0.5, 0.0, 0.223], ["Ga", 0.6667, 0.3333, 0.223], ["Ga", 0.8333, 0.6667, 0.223], ["Ga", 0.8333, 0.1667, 0.223], ["N", 0.1667, 0.6667, 0.2367], ["N", 0.3333, 1.0, 0.2367], ["N", 0.1667, 0.1667, 0.2367], ["N", 0.3333, 0.5, 0.2367], ["N", 0.5, 0.8333, 0.2367], ["N", 0.5, 0.3333, 0.2367], ["N", 0.6667, 0.6667, 0.2367], ["N", 0.8333, 1.0, 0.2367], ["N", 0.6667, 0.1667, 0.2367], ["N", 0.8333, 0.5, 0.2367], ["N", 0.0, 0.8333, 0.2367], ["N", 1.0, 0.3333, 0.2367], ["H", 0.3333, 1.0, 0.2586], ["H", 0.1667, 0.1667, 0.2586], ["H", 0.3333, 0.5, 0.2586], ["H", 0.5, 0.8333, 0.2586], ["H", 0.6667, 0.6667, 0.2586], ["H", 0.6667, 0.1667, 0.2586], ["H", 0.8333, 0.5, 0.2586], ["H", 0.0, 0.8333, 0.2586], ["H", 1.0, 0.3333, 0.2586], ["O", 0.7168, 0.1706, 0.909], ["Sc", 0.3734, 0.1032, 0.8747], ["Ti", 0.8243, 0.3307, 0.6651], ["O", 0.9817, 0.3438, 0.6881], ["Sc", 0.9365, 0.4015, 0.8266], ["O", 0.5722, 0.9561, 0.806], ["O", 0.0241, 0.2956, 0.8448], ["O", 0.894, 0.0178, 0.8511], ["O", 0.9807, 0.7807, 0.7462], ["O", 0.8152, 0.5052, 0.6863], ["O", 0.7578, 0.2354, 0.848], ["O", 0.8512, 0.9587, 0.7951], ["O", 0.5048, 0.4872, 0.9609], ["Sc", 0.836, 0.5718, 0.8687], ["Sc", 0.588, 0.4156, 0.8251], ["Ti", 0.429, 0.7564, 0.8288], ["Sc", 0.9979, 0.1723, 0.6664], ["O", 0.1124, 0.1432, 0.8028], ["Sc", 0.1555, 0.5342, 0.8836], ["Ti", 0.6485, 0.4964, 0.6669], ["O", 0.036, 0.5826, 0.8551], ["Sc", 0.857, 0.1844, 0.8792], ["O", 0.1518, 0.108, 0.9098], ["O", 0.6936, 0.8409, 0.96], ["O", 0.1605, 0.1561, 0.6845], ["O", 0.8315, 0.1647, 0.7431], ["O", 0.3562, 0.6633, 0.863], ["Sc", 0.3615, 0.8329, 0.9336], ["O", 0.3833, 0.62, 0.8037], ["O", 0.0265, 0.8458, 0.9179], ["Sc", 0.5604, 0.7083, 0.7225], ["Sc", 0.491, 0.3009, 0.9455], ["Sc", 0.0357, 0.9426, 0.7766], ["O", 0.4969, 0.01, 0.6421], ["O", 0.6649, 0.8335, 0.6406], ["O", 0.1864, 0.3408, 0.9594], ["O", 0.3115, 0.1413, 0.9613], ["O", 0.4848, 0.0185, 0.8596], ["O", 0.1258, 0.6596, 0.6964], ["Sc", 0.87, 0.5984, 0.7878], ["Sc", 0.3954, 0.9621, 0.7795], ["Sc", 0.9984, 0.6693, 0.6627], ["O", 0.8458, 0.1832, 0.9595], ["O", 0.5124, 0.584, 0.9111], ["O", 0.4056, 0.6197, 0.75], ["Sc", 0.7946, 0.8103, 0.8274], ["Ti", 0.7175, 0.0262, 0.7702], ["Sc", 0.5112, 0.56, 0.7787], ["O", 0.2517, 0.4116, 0.9022], ["O", 0.6857, 0.6572, 0.6905], ["O", 0.5179, 0.9853, 0.9599], ["O", 0.9887, 0.7948, 0.8051], ["Ti", 0.5968, 0.1021, 0.8306], ["O", 0.8963, 0.0727, 0.9092], ["O", 0.2957, 0.9981, 0.6923], ["O", 0.7967, 0.4747, 0.8241], ["Sc", 0.918, 0.3631, 0.7586], ["Ti", 0.143, 0.497, 0.7019], ["O", 0.1842, 0.6673, 0.9137], ["O", 0.7553, 0.7967, 0.9011], ["Sc", 0.4925, 0.8331, 0.6565], ["O", 0.0121, 0.8395, 0.6878], ["O", 0.6113, 0.7919, 0.8421], ["O", 0.6289, 0.5184, 0.8629], ["O", 0.9909, 0.9988, 0.6425], ["Sc", 0.5641, 0.749, 0.8845], ["O", 0.3303, 0.6753, 0.6413], ["Sc", 0.8178, 0.8408, 0.666], ["Sc", 0.3063, 0.1729, 0.811], ["Sc", 0.0817, 0.2453, 0.9227], ["Sc", 0.1199, 0.7991, 0.8362], ["O", 0.6901, 0.6208, 0.8041], ["O", 0.5057, 0.4862, 0.6418], ["O", 0.4361, 0.3722, 0.7953], ["O", 0.8386, 0.01, 0.6878], ["O", 0.691, 0.8904, 0.7449], ["O", 0.8214, 0.6665, 0.6419], ["Sc", 0.4905, 0.1548, 0.6693], ["Sc", 0.6943, 0.0134, 0.9351], ["O", 0.506, 0.1725, 0.8103], ["Ti", 0.1925, 0.9923, 0.9318], ["O", 0.3207, 0.9801, 0.9112], ["O", 0.8476, 0.2057, 0.6416], ["O", 0.666, 0.3232, 0.9604], ["O", 0.9233, 0.7744, 0.8584], ["Sc", 0.9508, 0.9368, 0.8895], ["O", 0.6651, 0.3348, 0.6431], ["O", 0.5279, 0.8619, 0.9112], ["O", 0.8429, 0.671, 0.9601], ["O", 0.0227, 0.5207, 0.7906], ["O", 0.35, 0.672, 0.9607], ["O", 0.9816, 0.4998, 0.9602], ["O", 0.112, 0.4724, 0.7409], ["O", 0.2712, 0.7999, 0.7522], ["Sc", 0.3493, 0.5157, 0.9399], ["O", 0.2899, 0.4803, 0.693], ["O", 0.6788, 0.1902, 0.6877], ["O", 0.8693, 0.2195, 0.7965], ["O", 0.292, 0.8014, 0.8128], ["O", 0.5079, 0.3477, 0.6856], ["O", 0.1423, 0.8464, 0.6411], ["O", 0.3272, 0.1544, 0.6436], ["Sc", 0.2454, 0.6258, 0.7711], ["O", 0.3985, 0.2768, 0.8497], ["Sc", 0.831, 0.3424, 0.9331], ["Sc", 0.7, 0.0371, 0.7108], ["Sc", 0.0092, 0.6633, 0.9351], ["Ti", 0.9624, 0.1385, 0.8191], ["O", 0.8226, 0.4783, 0.7522], ["Sc", 0.6975, 0.6894, 0.9374], ["Ti", 0.1622, 0.0006, 0.6681], ["O", 0.9907, 0.3523, 0.9037], ["O", 0.8539, 0.5206, 0.9091], ["O", 0.1818, 0.8407, 0.9596], ["O", 0.1662, 0.3156, 0.6411], ["O", 0.5369, 0.8475, 0.6975], ["O", 0.9648, 0.4947, 0.6414], ["Sc", 0.4344, 0.4133, 0.8822], ["Sc", 0.1632, 0.8279, 0.7202], ["O", 0.6475, 0.6076, 0.7456], ["Sc", 0.8046, 0.6141, 0.7245], ["Sc", 0.3241, 0.3455, 0.6678], ["O", 0.4602, 0.2799, 0.9049], ["O", 0.5698, 0.038, 0.755], ["O", 0.2452, 0.0215, 0.7786], ["O", 0.2202, 0.9973, 0.8463]]}, "definitions": "The barrier for holes is the channel's valence edge less the insulator's, and that for electrons is the insulator's conduction edge less the channel's. By our own rule, the glass's valence edge passes over one filled level for every 20 anions, which in oxides usually puts it 0.2 to 0.7 eV under the highest, and with nitrogen can put it further. Its conduction edge passes over up to as many empty levels that are spread over fewer than ten atoms.", "run_times": ["r²SCAN and HSE06 on the channel's crystal (4 atoms): 11 s on 16 vCPUs (Intel Xeon).", "melt, quench and vibrations of the glass with PET-MAD, 6 runs (104 atoms): 1,713 to 5,032 s each on 4 vCPUs (AMD EPYC).", "r²SCAN relaxation of the glass in the DFT code, 6 runs (104 atoms): 136 to 363 s each on 16 vCPUs (AMD EPYC).", "levels of the glass in the DFT code, once with HSE06 and twice with dielectric-dependent PBE0, 6 runs (104 atoms): 237 to 515 s each on 16 vCPUs (AMD EPYC, Intel Xeon).", "melt and quench of the insulator on the channel with PET-MAD, 10 runs (294 atoms): 732 to 5,197 s each on 16 vCPUs (AMD EPYC, Intel Xeon).", "r²SCAN relaxation of the stack in the DFT code, 10 runs (384 atoms): 395 to 773 s each on 16 vCPUs (AMD EPYC, Intel Xeon)."]}